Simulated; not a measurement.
{"formula": "NbPd2", "space_group": "I4/mmm", "property": "optical response and colour of a metal", "method": {"name": "r²SCAN", "program": "dft", "known_error": "In our tests on 21 metals, its reflectance near 633 nm missed the measured one by 4 percentage points in the median, but by 19 to 28 in copper, TiN and AuAl₂, and in an earlier test by 38 in VN."}, "notes": ["The spectrum is that of independent particles, without local fields or spin–orbit coupling. The free electrons' damping isn't calculated, but taken as 0.1 eV. The transitions between bands are smeared by 0.1 eV, and their lifetimes, which would smooth peaks and dips, are left out.", "A reflectance is a flat surface's at normal incidence, and the colour is that of its mirror reflection in daylight. They and ε are means over polarisations. The film is free-standing and has that mean ε, and the sunlight is AM1.5G. The sphere is far smaller than the wavelength, and a value for a range is a mean over photon energy.", "The lowest plasmon is taken as the first energy at which ε₁ rises through zero with an ε₂ under 2, or under 5 if that zero is sharp. The strongest peak of energy loss can lie far higher. Over 8 eV ε₁ often grazes zero, so the plasmon can be many eV wide, and another zero could have counted. Its energy hasn't been tested against measurement."], "caution": "The crystal's structure or ground state is in some doubt; see the notes after the results.", "structure": {"cell": {"a": 3.367, "c": 8.416}, "sites": [["Nb", "2a", 0, 0, 0], ["Pd", "4e", 0, 0, 0.3366]], "relaxed_in": "r²SCAN", "starting_structure": "a guess, made by putting other elements into a known structure and scaling its cell"}, "values": {"unscreened_plasma_energy_of_free_electrons_eV": 4.32, "least_unscreened_plasma_energy_over_polarisations_eV": 4.2, "polarisation_of_plasmon_and_onset": "none, as they are those of the mean ε", "lowest_plasmon_eV": 10.2, "interband_onset_eV": null, "reflectance_percent": {"450 nm": 53, "550 nm": 50, "633 nm": 49, "650 nm": 50}, "permittivity_at_633_nm": {"ε1": 14, "ε2": 21}, "interband_ε2": {"0.5 eV": 11, "0.75 eV": 26, "1 eV": 18, "1.25 eV": 14, "1.5 eV": 18, "2 eV": 20, "3 eV": 33, "5 eV": 9.5}, "colour_CIELAB": {"L*": 76, "a*": -1, "b*": -4, "C*": 4}, "sunlight_absorbed_by_an_opaque_piece_percent": 48, "daylight_through_a_10_nm_film_percent": 19, "width_of_hyperbolic_range_eV": 0.0, "absorption_of_a_small_sphere_in_water_um2_per_um3": {"400 to 700 nm": 6.7, "700 to 1350 nm": 4.2}, "mean_interband_ε2_from_800_to_2500_nm": 18}, "ground_state": {"method": "r²SCAN", "program": "dft", "energy_above_hull_meV_per_atom": 47, "magnetic_order": "none"}, "notes_on_the_results": {"notes": ["The free electrons' plasma energy is 4.32 eV (4.2 across c and 4.5 along c). The mean ε₁ first rises through zero at 0.67 eV, but with an ε₂ of 29 that is too damped to count as a plasmon. The lowest zero that is sharp, or has little loss, is the plasmon at 10.20 eV.", "Up to 8 eV, the mean ε₂ of the transitions between bands has local peaks of 27 at 0.8 eV and 35 at 3.2 eV. It is already over 1 at 0.3 eV, the lowest energy that is looked at, so no onset is given. A clear window, in which it stays under 1 just above the plasmon, is looked for only where the plasmon lies under 5 eV.", "At 633 nm, depending on the polarisation, it reflects 48% across c and 51% along c, a contrast of 2 points by the unrounded values.", "Between 0.5 and 5 eV, a small sphere of it in water absorbs with its most prominent peak at 1.04 eV, where its cross-section for each volume is 5.8 μm² per μm³ and ε is 2.6 + 17i for the polarisation that absorbs most. By 5 eV that cross-section has risen further, to 53. The sphere's plasmon needs ε₁ near −3.5 and a small ε₂.", "From 0.64 eV to 0.91 eV, ε₁ is negative for one polarisation and positive for another. But to count as hyperbolic it has to be larger in size than ε₂ in both, and no such range is 0.05 eV wide. Within that stretch it comes nearest at 0.70 eV, where ε is 4.5 + 28i across c and −5.2 + 33i along c.", "The remaining notes are on the crystal's structure and ground state.", "The crystal lies 47 meV per atom above another structure of this formula, one from the Materials Project in space group Immm."]}, "run_times": {"this_property": ["r²SCAN single point with independent-particle optics (3 atoms, 1,200 k-points, 300-point k-mesh for the optics, 56 bands, k·p interpolation between the k-points): 25 s on 4 vCPUs (AMD EPYC)."]}}